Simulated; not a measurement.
{"formula": "CaMg2Cu2Si2", "space_group": "R-3m", "property": "plasma frequency and Fermi velocity", "method": {"name": "r²SCAN", "program": "The DFT code and BoltzTraP2 26.3.1", "known_error": "In our tests on 28 metals, its plasma frequencies missed the measured ones by 13% in the median and were mostly too high, most of all in the magnets Fe and FeSn, at 1.7 and 2.6 times the measured."}, "notes": ["BoltzTraP2 interpolated the bands from 213 irreducible k-points. The sums over the Fermi surface are at 300 K, without spin–orbit coupling. The plasma frequency is Drude's, unscreened. All electrons are taken to have one mean free path λ, which isn't calculated. Correlations that make electrons heavier are left out."], "structure": {"cell": {"a": 4.175, "c": 24.953}, "sites": [["Ca", "3a", 0, 0, 0], ["Mg", "6c", 0, 0, 0.1333], ["Cu", "6c", 0, 0, 0.4189], ["Si", "6c", 0, 0, 0.2505]], "relaxed_in": "r²SCAN", "starting_structure": "a calculated one from the Alexandria database"}, "values": {"plasma_frequency_eV": 4.02, "rms_fermi_velocity_1e5_m_per_s": 7.27, "resistivity_times_mean_free_path_1e-16_ohm_m2": 22.5, "lowest_plasma_frequency_eV": 3.09, "highest_plasma_frequency_eV": 4.41, "resistivity_times_mean_free_path_along_best_axis_1e-16_ohm_m2": 19.2, "resistivity_times_mean_free_path_along_worst_axis_1e-16_ohm_m2": 34.2}, "ground_state": {"method": "r²SCAN", "program": "dft", "energy_above_hull_meV_per_atom": 31, "magnetic_order": "none"}, "notes_on_the_results": {"notes": ["The plasma frequency is 4.41 eV in the ab plane and 3.09 along c, with a root mean square of 4.02. On their own k-mesh, these sums have 0.21 states per eV and atom at the Fermi level.", "The resistivity times λ is 19.2 × 10⁻¹⁶ Ω m² in the ab plane and 34.2 along c, with a harmonic mean of 22.5."]}, "run_times": {"this_property": ["r²SCAN single point with band energies (7 atoms, 432 k-points, bands at 80 k-points): 14 s on 4 vCPUs (AMD EPYC).", "r²SCAN single point with band energies, 2 runs (7 atoms, 432 k-points): 6 s (bands at 213 k-points) and 8 s (bands at 320 k-points) on 16 vCPUs (AMD EPYC).", "BoltzTraP2, band interpolation and Boltzmann transport, 2 runs (7 atoms, 5 bands): 9 s (80 irreducible k-points) and 14 s (213 irreducible k-points) on 4 vCPUs (Intel Xeon).", "Together these used 6.2 vCPU-minutes."]}}